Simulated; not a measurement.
{"series": "Guests put into the same voids of amorphous ZrB₂, in which only the guest changes", "guest": "K", "host": "amorphous ZrB₂", "what": "One extra K atom, put in turn into each cell's roomiest void and the roomiest that lies 4.5 Å or more from that, and the lowest way that was found out of the place in which it comes to rest. That can be the site of a host atom, which it has pushed away. These are single hops, often uphill or with neighbours moving too, and not a path across the film.", "method": "Plane-wave PAW DFT in our DFT code, in neutral cells at the host's own lattice, with a Gaussian smearing of 0.1 eV and no vibrational terms. r²SCAN relaxed the atoms to about 0.025 eV/Å, and ran climbing-image elastic bands to 0.06, at the one k-point (¼, ¼, ¼) and without the program's default test that a top has only one unstable direction. Its energies are single points with a search for lower electronic states, on a shifted 2×2×2 mesh, with a smooth cutoff centred on 510 eV, and are extrapolated to no smearing. PBEsol and RPBE have the same structures, scaled to the host's volume in that functional, with no relaxation or search of their own, so a very low barrier can come out negative. They start from r²SCAN's state, or for a foreign guest from V to Ni afresh, with a moment on it.", "search": "The learned potential PET-MAD-S 1.6 let the guest fall, up to six times, to any lower state that it found within 2 Å or behind a barrier under 0.3 eV. It then pulled it in up to 16 directions until it rested in a well 2 Å or more away, and relaxed up to six of those paths. r²SCAN ran up to four of the lowest. From r²SCAN's start, another learned potential then made bands to up to 32 points around the guest, and r²SCAN ran up to three of the lowest. Where r²SCAN met a lower start, both searches proposed again from there, for up to six rounds in all. r²SCAN's lowest band from the last start that moves the guest 1.8 Å or more is given, with any that ends in a well preferred. In 1 of the voids a like guest's result pointed to a much lower path or site, so its path, or its whole structure with this guest in its place, was tried too, with more rounds from any lower start. ", "definitions": "The solution energy is the cell's with the guest, less the host's and that of an atom of the guest's element. Where the host relaxed to a lower state once the guest was taken out, that state is the reference (host_settled_by_eV). The barrier is the path's top over its start, and the top over the element is the sum of those two. Any settling of the glass along the path counts in its top and end. An element's reference is its crystal, relaxed in each functional: body-centred cubic K. A rate is (kT/h) exp(−barrier/kT), with that prefactor assumed, for a guest that is already at the start. It ignores the hop back, and so is no rate of diffusion. Neighbours lie within 0.45 Å of the sum of the two covalent radii. Charges and volumes are Bader's, and are null where the program warned of unstable basins at or beside the guest, and for Be, whose charges proved erratic. Moments are Hirshfeld's, and in a host that is otherwise no magnet a small one on the cell alone may be an artefact. atoms_near lists those within 3.6 Å of the guest, by their x, y and z from it in Å. band is at the one k-point, and gives each image's distance of the guest from its start in Å, and its energy in eV. Of the other bands, an unfinished one was usually stopped as too high, so its top is no saddle, and one to no well ends under 0.05 eV below its top. band's_warnings are the program's own codes. estimated_change_at_a_relaxed_volume_eV comes from the pressures and the bulk modulus, and isn't included in any value.", "lab_check": "This missed its check. It rests on three loose measurements of Cu's activation energy, with a mark of 25% on average. The last probably includes the energy of solution, and our mean top over the element is 58% under it. We found no value that we could use for amorphous Ta–N, Ta–Si–N, Ti–Si–N, W–N or a carbide. In 32 scored cases in metallic glasses the same barrier was on average 53% off, and too low in all. So these single hops' barriers and rates shouldn't be taken for those of long-range diffusion. No solution energy was checked.", "known_errors": "Sites differ, so in nitrides and carbides a case's mean solution energy has a standard error of about 0.24 eV (34% of its typical size), and its mean barrier one of 0.23 eV (18%). In other hosts those are 0.16 eV (26%) and 0.18 eV (16%). A missed path leaves a barrier too high, and a missed site leaves a solution energy too high and usually its barrier too low. A settling of the glass that no run exposed counts as binding, and leaves a solution energy too low. The later rounds of the search lowered the first round's top by over 0.1 eV in 161 of 791 voids. In 5% of hops the motion across the top is chiefly the host's, so the barrier of the guest's own step may differ. In 15 cases, a search twice as hard from another seed moved 90 solution energies by a mean of 0.24 eV (31% of their mean size): 22 down and 14 up by over 0.1 eV, and at worst by 2.0. It moved 88 barriers by a mean of 0.29 eV (22% of their mean size): 22 down and 24 up by over 0.1 eV, and at worst by 2.5. It moved those 15 cases' mean barriers by a mean of 0.16 eV (12% of their mean size). Going from the one k-point to the mesh moved 1309 barriers of voids and vacancies by a mean of 0.05 eV (5% of their mean size), and a 3×3×3 mesh then moved 16 voids' barriers by a mean of 0.02 eV (1% of their mean size). VASP's r²SCAN, on the same structures, differed from 23 barriers by a mean of 0.005 eV (0.5% of their mean size). The test of a top's order left 13 voids' barriers unchanged, 12 of them in metallic glasses. Three more, in trial cells of nitrides, gave no comparison, as the repeat found a lower start. No larger cell was tried.", "the_host": {"cells": "3 periodic cells with no surface, chosen from four or five for a low energy and no strong Bragg peak, though so small a cell can be partly ordered or demixed. Learned potentials quenched them from the melt (NEP89, under 1 GPa, at about 9 and 40 K/ps). The learned PET-MAD-S 1.6 annealed each briefly and kept whichever of 600 or more local disturbances, swaps of unlike atoms among them, lowered it, and r²SCAN relaxed it to about zero stress. Such a glass can still settle further, and a deposited film can be more porous, less pure or crystalline.", "atoms_in_a_cell": {"B": 80, "Zr": 40}, "in_r²SCAN_without_spin": {"density_g_cm3": 5.58, "one_cell's_rough_bulk_modulus_GPa": 190, "states_at_the_Fermi_level_per_eV_and_atom": 0.25, "mean_Bader_charges_e": {"B": -0.79, "Zr": 1.57}}}, "over_the_voids": {"solution_energy_eV": {"count": 6, "mean": {"r²SCAN": 4.07, "PBEsol": 3.98, "RPBE": 4.43}, "r²SCAN's_standard_error": 0.48, "methods'_agreement_beyond_0.05_eV": {"on_each_member's_sign": {"agree": 6, "disagree": 0}, "on_each_pair's_order": {"agree": 12, "disagree": 0, "too_close_to_tell": 3}}}, "barrier_eV": {"count": 6, "mean": {"r²SCAN": 2.73, "PBEsol": 2.92, "RPBE": 2.63}, "r²SCAN's_range": [4.69], "r²SCAN's_standard_error": 0.6, "methods'_agreement_beyond_0.05_eV": {"on_each_member's_sign": {"agree": 6, "disagree": 0}, "on_each_pair's_order": {"agree": 15, "disagree": 0}}}, "top_over_the_element_eV": {"count": 6, "mean": {"r²SCAN": 6.8, "PBEsol": 6.9, "RPBE": 7.07}, "r²SCAN's_range": [6.26, 8.63], "r²SCAN's_standard_error": 0.37, "methods'_agreement_beyond_0.05_eV": {"on_each_member's_sign": {"agree": 6, "disagree": 0}, "on_each_pair's_order": {"agree": 11, "disagree": 0, "too_close_to_tell": 4}}}}, "voids": [{"cell": 1, "solution_energy_eV": {"r²SCAN": 3.94, "PBEsol": 3.94, "RPBE": 4.24}, "barrier_eV": {"r²SCAN": 4.69, "PBEsol": 4.99, "RPBE": 4.7}, "top_over_the_element_eV": {"r²SCAN": 8.63, "PBEsol": 8.92, "RPBE": 8.94}, "end_over_start_eV": {"r²SCAN": 4.31, "PBEsol": 4.62, "RPBE": 4.31}, "log10_of_the_hop's_rate_per_s": {"100 °C": {"r²SCAN": -50.5, "PBEsol": -54.4, "RPBE": -50.5, "spread": 3.9}, "400 °C": {"r²SCAN": -22.0, "PBEsol": -24.2, "RPBE": -22.0, "spread": 2.2}}, "in_r²SCAN": {"start's_distance_from_the_void_Å": 0.9, "at_the_start": {"neighbours": {"B": {"count": 7, "shortest_Å": 2.63, "mean_Å": 2.82}, "Zr": {"count": 9, "shortest_Å": 2.82, "mean_Å": 3.19}}, "charge_e": 0.51, "volume_Å³": 14.0, "moment_μB": 0.0}, "host_atoms_displaced_over_1_Å_at_the_start": {"B": 2}, "rise_in_the_cell's_pressure_on_insertion_GPa": 3.83, "estimated_change_at_a_relaxed_volume_eV": {"solution_energy": -0.34, "barrier": -0.41}, "at_the_top": {"neighbours": {"B": {"count": 7, "shortest_Å": 2.38, "mean_Å": 2.76}, "Zr": {"count": 10, "shortest_Å": 2.58, "mean_Å": 3.35}}, "charge_e": 0.46, "volume_Å³": 13.6, "moment_μB": 0.0, "atoms_near": "B -1.39 -1.91 0.28; B 2.19 -1.06 0.27; Zr -2.07 1.52 0.26; Zr 1.26 1.74 -1.52; Zr 0.15 1.46 2.26; B 1.67 -0.31 2.17; B -0.79 -2.49 -1.11; B -1.05 -1.91 1.93; B 0.04 2.92 0.29; B 2.85 -0.32 -1.15; Zr 1.42 -2.16 -1.99; B -0.70 3.05 -1.24; Zr -2.70 -0.98 -1.77; Zr 0.81 -3.20 0.75; B 1.70 2.84 0.78; B 2.42 -1.68 1.81; B -1.52 -0.64 3.18"}, "moving_most_across_the_top": "B, 2.7 Å from the guest", "at_the_end": {"neighbours": {"B": {"count": 9, "shortest_Å": 2.38, "mean_Å": 2.86}, "Zr": {"count": 9, "shortest_Å": 2.55, "mean_Å": 3.24}}, "charge_e": 0.47, "volume_Å³": 13.5, "moment_μB": 0.0}, "jump_Å": 3.35, "neighbours_left_behind": 10, "other_atoms_that_moved_over_1_Å": ["B 3.5", "B 1.4"], "band": [[0.0, 0.0], [0.1, 0.48], [0.2, 0.94], [0.2, 1.42], [0.2, 1.32], [0.2, 1.21], [0.6, 1.9], [1.7, 3.0], [2.3, 4.26], [3.0, 4.7], [3.4, 4.4]], "moved_with_spin": false, "rise_in_the_cell's_pressure_from_start_to_top_GPa": 1.92}}, {"cell": 1, "solution_energy_eV": {"r²SCAN": 3.84, "PBEsol": 3.63, "RPBE": 4.24}, "barrier_eV": {"r²SCAN": 2.7, "PBEsol": 2.94, "RPBE": 2.54}, "top_over_the_element_eV": {"r²SCAN": 6.55, "PBEsol": 6.57, "RPBE": 6.78}, "end_over_start_eV": {"r²SCAN": 1.27, "PBEsol": 1.8, "RPBE": 1.2}, "log10_of_the_hop's_rate_per_s": {"100 °C": {"r²SCAN": -23.6, "PBEsol": -26.8, "RPBE": -21.4, "spread": 5.4}, "400 °C": {"r²SCAN": -7.1, "PBEsol": -8.8, "RPBE": -5.9, "spread": 2.9}}, "in_r²SCAN": {"start's_distance_from_the_void_Å": 1.7, "at_the_start": {"neighbours": {"B": {"count": 11, "shortest_Å": 2.66, "mean_Å": 2.93}, "Zr": {"count": 7, "shortest_Å": 2.56, "mean_Å": 3.13}}, "charge_e": 0.51, "volume_Å³": 13.4, "moment_μB": 0.0, "atoms_near": "Zr 1.16 -1.72 1.50; B -2.25 1.41 -0.11; B -1.48 1.68 1.49; Zr -2.18 -0.91 -1.30; B 0.29 1.85 1.96; B -0.12 -2.63 -1.08; Zr 0.33 2.80 -0.49; B -1.49 -1.74 1.79; B 1.42 0.66 2.45; Zr 1.29 -0.74 -2.52; B -1.68 1.67 -1.82; B 2.76 -1.23 -0.38; B 1.61 -2.50 -0.86; B -1.00 -2.91 0.58; B -0.58 1.10 -2.97; Zr 3.11 1.02 0.53; B 2.43 1.65 -1.85"}, "host_atoms_displaced_over_1_Å_at_the_start": {"B": 1, "Zr": 1}, "rise_in_the_cell's_pressure_on_insertion_GPa": 2.51, "estimated_change_at_a_relaxed_volume_eV": {"solution_energy": -0.15, "barrier": -0.32}, "at_the_top": {"neighbours": {"B": {"count": 9, "shortest_Å": 2.53, "mean_Å": 2.86}, "Zr": {"count": 5, "shortest_Å": 2.61, "mean_Å": 2.9}}, "charge_e": 0.52, "volume_Å³": 13.8, "moment_μB": 0.0}, "moving_most_across_the_top": "B, 2.5 Å from the guest", "at_the_end": {"neighbours": {"B": {"count": 8, "shortest_Å": 2.6, "mean_Å": 2.81}, "Zr": {"count": 10, "shortest_Å": 2.65, "mean_Å": 3.54}}, "charge_e": 0.56, "volume_Å³": 14.5, "moment_μB": 0.0}, "jump_Å": 2.96, "neighbours_left_behind": 9, "other_atoms_that_moved_over_1_Å": ["B 1.8", "B 1.8", "B 1.1"], "band": [[0.0, 0.0], [0.1, 0.43], [0.3, 0.96], [0.9, 2.84], [1.4, 2.49], [2.5, 1.68], [3.0, 1.44]], "other_bands'_tops_eV": ["4.05", "4.10", "1.74 (to no well)"], "moved_with_spin": false, "rise_in_the_cell's_pressure_from_start_to_top_GPa": 2.0}}, {"cell": 2, "solution_energy_eV": {"r²SCAN": 3.9, "PBEsol": 3.8, "RPBE": 4.25}, "barrier_eV": {"r²SCAN": 2.35, "PBEsol": 2.42, "RPBE": 2.3}, "top_over_the_element_eV": {"r²SCAN": 6.26, "PBEsol": 6.22, "RPBE": 6.55}, "end_over_start_eV": {"r²SCAN": 1.22, "PBEsol": 1.26, "RPBE": 1.24}, "log10_of_the_hop's_rate_per_s": {"100 °C": {"r²SCAN": -18.9, "PBEsol": -19.8, "RPBE": -18.2, "spread": 1.6}, "400 °C": {"r²SCAN": -4.5, "PBEsol": -5.0, "RPBE": -4.1, "spread": 0.9}}, "in_r²SCAN": {"start's_distance_from_the_void_Å": 0.5, "at_the_start": {"neighbours": {"B": {"count": 7, "shortest_Å": 2.64, "mean_Å": 2.81}, "Zr": {"count": 9, "shortest_Å": 2.65, "mean_Å": 3.31}}, "charge_e": 0.46, "volume_Å³": 14.1, "moment_μB": 0.0, "atoms_near": "B -1.11 1.97 1.37; Zr 1.82 1.25 -1.46; B 1.38 1.04 2.02; B 2.28 -0.16 1.40; B -1.85 -2.10 0.06; Zr -0.63 -1.65 -2.20; B 1.83 -1.54 -1.59; Zr -1.79 1.61 -1.61; Zr -2.11 -0.22 2.00; B -0.15 1.32 2.61; B -2.96 -0.86 -0.33; Zr 0.65 -1.19 2.86; Zr 0.75 -3.09 0.20; B 1.35 -0.52 -2.99"}, "host_atoms_displaced_over_1_Å_at_the_start": {"B": 1}, "rise_in_the_cell's_pressure_on_insertion_GPa": 2.98, "estimated_change_at_a_relaxed_volume_eV": {"solution_energy": -0.21, "barrier": -0.15}, "at_the_top": {"neighbours": {"B": {"count": 8, "shortest_Å": 2.42, "mean_Å": 2.83}, "Zr": {"count": 9, "shortest_Å": 2.48, "mean_Å": 3.32}}, "charge_e": 0.41, "volume_Å³": 13.7, "moment_μB": 0.0, "atoms_near": "B -1.12 -0.20 2.14; Zr 1.95 -1.26 -0.85; Zr -2.06 -0.92 -1.10; B 0.75 1.09 -2.15; B -1.56 1.32 1.57; Zr 0.79 1.40 2.27; B -2.64 1.09 0.06; B 1.26 -1.23 2.35; B -2.68 -0.01 1.56; B -0.83 1.44 -2.62; B -2.28 1.44 -1.62; Zr -0.84 3.07 -0.17; B -0.10 -0.90 3.25; Zr 2.76 1.89 -0.70; B 2.10 0.51 -2.81"}, "moving_most_across_the_top": "the guest", "at_the_end": {"neighbours": {"B": {"count": 8, "shortest_Å": 2.61, "mean_Å": 2.89}, "Zr": {"count": 8, "shortest_Å": 2.63, "mean_Å": 3.18}}, "charge_e": 0.47, "volume_Å³": 13.8, "moment_μB": 0.0}, "jump_Å": 3.19, "neighbours_left_behind": 10, "other_atoms_that_moved_over_1_Å": ["B 1.5"], "band": [[0.0, 0.0], [0.5, 0.35], [1.1, 1.09], [1.8, 2.08], [2.3, 2.41], [2.6, 2.16], [2.9, 1.88], [3.0, 1.44], [3.2, 1.28]], "other_bands'_tops_eV": ["2.41", "2.53 (unfinished)", "2.56 (unfinished)"], "moved_with_spin": false, "rise_in_the_cell's_pressure_from_start_to_top_GPa": 0.95}}, {"cell": 2, "barrier_eV": {"PBEsol": 1.0, "RPBE": 0.42}, "end_over_start_eV": {"PBEsol": 0.92, "RPBE": 0.24}, "log10_of_the_hop's_rate_per_s": {"100 °C": {"r²SCAN": 4.2, "PBEsol": -0.7, "RPBE": 7.2, "spread": 7.9}, "400 °C": {"r²SCAN": 8.3, "PBEsol": 5.6, "RPBE": 10.0, "spread": 4.4}}, "in_r²SCAN": {"start's_distance_from_the_void_Å": 1.1, "at_the_start": {"neighbours": {"B": {"count": 11, "shortest_Å": 2.4, "mean_Å": 2.88}, "Zr": {"count": 8, "shortest_Å": 2.4, "mean_Å": 3.26}}, "charge_e": 0.45, "volume_Å³": 12.6, "moment_μB": 0.0, "atoms_near": "B -1.79 0.52 -1.51; Zr 0.07 -2.35 0.50; Zr 2.09 0.89 1.05; Zr -1.04 2.41 0.34; B 0.46 -1.71 -2.06; B -0.96 0.71 2.45; B -0.95 -0.74 -2.52; B -2.36 -1.10 -1.18; B -0.44 -0.96 2.67; B 2.17 1.16 -1.50; B 1.54 2.47 -0.75; B 1.30 -1.40 2.48; B 0.30 2.11 2.31; B 2.46 -1.71 1.04; Zr 0.02 1.68 -2.73; B -2.57 1.14 1.99; Zr -2.99 -1.26 1.36"}, "host_atoms_displaced_over_1_Å_at_the_start": {"B": 1}, "rise_in_the_cell's_pressure_on_insertion_GPa": 2.65, "estimated_change_at_a_relaxed_volume_eV": {"solution_energy": -0.16, "barrier": -0.39}, "at_the_top": {"neighbours": {"B": {"count": 9, "shortest_Å": 2.48, "mean_Å": 2.78}, "Zr": {"count": 8, "shortest_Å": 2.67, "mean_Å": 3.39}}, "charge_e": 0.54, "volume_Å³": 14.6, "moment_μB": 0.0}, "moving_most_across_the_top": "the guest", "at_the_end": {"neighbours": {"B": {"count": 10, "shortest_Å": 2.52, "mean_Å": 2.83}, "Zr": {"count": 7, "shortest_Å": 2.7, "mean_Å": 3.31}}, "charge_e": 0.59, "volume_Å³": 14.4, "moment_μB": 0.0}, "jump_Å": 3.11, "neighbours_left_behind": 12, "other_atoms_that_moved_over_1_Å": ["B 1.6", "B 1.5", "B 1.4", "Zr 1.4", "B 1.1", "B 1.0"], "band": [[0.0, 0.0], [0.1, 0.65], [0.4, 0.29], [0.7, 0.2], [1.0, 0.13], [1.1, 0.64], [1.5, 0.77], [2.2], [2.8, 0.76], [3.0, 0.68], [3.1, 0.51]], "moved_with_spin": false, "rise_in_the_cell's_pressure_from_start_to_top_GPa": 2.3}}, {"cell": 3, "barrier_eV": {"PBEsol": 4.04, "RPBE": 4.02}, "end_over_start_eV": {"PBEsol": 3.95, "RPBE": 3.93}, "log10_of_the_hop's_rate_per_s": {"100 °C": {"r²SCAN": -42.1, "PBEsol": -41.6, "RPBE": -41.5, "spread": 0.6}, "400 °C": {"r²SCAN": -17.4, "PBEsol": -17.1, "RPBE": -17.0, "spread": 0.4}}, "in_r²SCAN": {"start's_distance_from_the_void_Å": 1.4, "at_the_start": {"neighbours": {"B": {"count": 8, "shortest_Å": 2.76, "mean_Å": 2.88}, "Zr": {"count": 9, "shortest_Å": 2.9, "mean_Å": 3.47}}, "charge_e": 0.61, "volume_Å³": 15.5, "moment_μB": 0.0, "atoms_near": "B 2.27 1.04 -1.17; B 2.61 -0.64 -0.65; B -1.58 1.40 1.85; B -1.39 -0.14 2.49; Zr -1.38 1.78 -1.83; Zr 1.05 -2.73 -0.02; B -1.44 -1.69 1.91; B 1.06 1.95 -1.93; B -2.15 -1.41 -1.47; B 2.60 -1.16 0.95; Zr -3.11 -0.44 0.49; B -1.12 -2.62 -1.91; Zr 0.95 -1.29 3.10; Zr 2.68 1.53 1.72"}, "host_atoms_displaced_over_1_Å_at_the_start": {"B": 3, "Zr": 1}, "rise_in_the_cell's_pressure_on_insertion_GPa": 4.53, "estimated_change_at_a_relaxed_volume_eV": {"solution_energy": -0.45, "barrier": -0.2}, "at_the_top": {"neighbours": {"B": {"count": 8, "shortest_Å": 2.45, "mean_Å": 2.87}, "Zr": {"count": 8, "shortest_Å": 2.41, "mean_Å": 3.48}}, "charge_e": 0.56, "volume_Å³": 14.6, "moment_μB": 0.0, "atoms_near": "Zr 0.44 -0.02 -2.37; B 0.18 0.99 2.24; Zr -0.66 -1.69 1.88; B 0.47 2.33 1.12; B 1.35 -0.45 2.29; B -0.87 2.09 -1.90; B -1.35 -1.97 -1.74; B -0.33 2.98 -0.32; B -2.50 -1.67 -0.54; B 2.80 0.39 1.58; B 2.36 2.15 1.01; B -3.44 -0.41 -0.04; Zr -2.70 0.24 -2.18; B 2.76 -1.04 -1.84; B 0.82 -3.41 0.58"}, "moving_most_across_the_top": "the guest", "at_the_end": {"neighbours": {"B": {"count": 10, "shortest_Å": 2.51, "mean_Å": 2.94}, "Zr": {"count": 7, "shortest_Å": 2.4, "mean_Å": 3.37}}, "charge_e": 0.56, "volume_Å³": 14.4, "moment_μB": 0.0}, "jump_Å": 2.71, "neighbours_left_behind": 10, "other_atoms_that_moved_over_1_Å": ["B 1.9", "B 1.0"], "band": [[0.0, 0.0], [0.1, 0.18], [0.3, 0.71], [0.6, 1.61], [0.9, 2.42], [1.2, 3.31], [1.6, 3.87], [1.9, 4.19], [2.2, 4.27], [2.5, 4.23], [2.7, 4.19]], "other_bands'_tops_eV": ["4.52 (unfinished)", "5.19 (unfinished)"], "moved_with_spin": false, "rise_in_the_cell's_pressure_from_start_to_top_GPa": 0.9}}, {"cell": 3, "solution_energy_eV": {"r²SCAN": 4.45, "PBEsol": 4.3, "RPBE": 4.81}, "barrier_eV": {"r²SCAN": 1.91, "PBEsol": 2.15, "RPBE": 1.83}, "top_over_the_element_eV": {"r²SCAN": 6.36, "PBEsol": 6.45, "RPBE": 6.63}, "end_over_start_eV": {"r²SCAN": 1.13, "PBEsol": 1.48, "RPBE": 1.12}, "log10_of_the_hop's_rate_per_s": {"100 °C": {"r²SCAN": -12.9, "PBEsol": -16.1, "RPBE": -11.8, "spread": 4.3}, "400 °C": {"r²SCAN": -1.2, "PBEsol": -2.9, "RPBE": -0.5, "spread": 2.4}}, "in_r²SCAN": {"start's_distance_from_the_void_Å": 0.9, "at_the_start": {"neighbours": {"B": {"count": 9, "shortest_Å": 2.56, "mean_Å": 2.86}, "Zr": {"count": 9, "shortest_Å": 2.53, "mean_Å": 3.36}}, "charge_e": 0.49, "volume_Å³": 13.8, "moment_μB": 0.0, "atoms_near": "Zr 0.45 -0.59 -2.42; B 1.82 1.69 0.61; B -2.42 -0.62 -0.58; B 0.57 1.92 1.67; Zr 1.41 -1.01 1.99; B -1.85 0.84 -1.77; B 1.95 1.94 -1.08; B -0.45 -2.92 -0.37; B 0.15 -2.91 1.09; B -2.00 -2.22 -0.92; B -1.69 2.43 -1.07; Zr -2.01 -1.82 1.62; Zr -2.86 1.42 0.79"}, "host_atoms_displaced_over_1_Å_at_the_start": {"Zr": 1}, "rise_in_the_cell's_pressure_on_insertion_GPa": 3.1, "estimated_change_at_a_relaxed_volume_eV": {"solution_energy": -0.21, "barrier": -0.17}, "at_the_top": {"neighbours": {"B": {"count": 9, "shortest_Å": 2.54, "mean_Å": 2.83}, "Zr": {"count": 8, "shortest_Å": 2.6, "mean_Å": 3.3}}, "charge_e": 0.5, "volume_Å³": 13.5, "moment_μB": 0.0}, "moving_most_across_the_top": "Zr, 2.6 Å from the guest", "at_the_end": {"neighbours": {"B": {"count": 11, "shortest_Å": 2.42, "mean_Å": 2.78}, "Zr": {"count": 9, "shortest_Å": 2.6, "mean_Å": 3.46}}, "charge_e": 0.56, "volume_Å³": 13.2, "moment_μB": 0.0}, "jump_Å": 2.61, "neighbours_left_behind": 8, "other_atoms_that_moved_over_1_Å": ["Zr 1.8"], "band": [[0.0, 0.0], [0.1, 0.17], [0.2, 0.11], [0.8, 0.5], [1.3, 1.02], [1.8, 1.78], [2.2, 1.28], [2.6, 0.96]], "other_bands'_tops_eV": ["1.81", "2.02 (unfinished)", "2.14 (unfinished)"], "moved_with_spin": false, "rise_in_the_cell's_pressure_from_start_to_top_GPa": 1.06}}], "run_times": ["a search for paths on the learned potential PET-MAD-S 1.6 (121 atoms): 5,310 s on 16 vCPUs (AMD EPYC).", "r²SCAN relaxations and elastic bands in our DFT code, for a guest in a void, 11 runs (121 atoms): 27 to 66 s each on one H100.", "searches for saddles and their ends with a learned potential, and not DFT, 6 runs (121 atoms): 9 to 23 s each on one shared H100.", "searches for lower electronic states, and single points in r²SCAN, PBEsol and RPBE, in our DFT code, 8 runs (120 to 121 atoms): 23 to 109 s each on one H100.", "r²SCAN relaxation of an element's crystal in our DFT code (1 atoms): 8 s on 8 vCPUs (AMD EPYC).", "PBEsol relaxation of an element's crystal in our DFT code (1 atoms): 7 s on 8 vCPUs (AMD EPYC).", "RPBE relaxation of an element's crystal in our DFT code (1 atoms): 8 s on 8 vCPUs (AMD EPYC).", "searches for lower electronic states, and single points in r²SCAN, PBEsol and RPBE, in our DFT code (120 atoms): 20 s on one H200."]}